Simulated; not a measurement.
{"title": "A matched pair for the selective deposition of HfO₂: HfCp(NMe₂)₃, with pyrrole as the inhibitor, on W(110) and on SiO₂", "precursor": "HfCp(NMe₂)₃ [(cyclopentadienyl)tris(dimethylamido)hafnium]", "inhibitor": "pyrrole", "co-reactant": "H₂O [water]", "series": ["Selective deposition: HfCp(NMe₂)₃ [(cyclopentadienyl)tris(dimethylamido)hafnium], after each inhibitor, on two surfaces. The first is bare W(110), and the second is amorphous SiO₂ with 4.1 OH per nm²"], "method": "Plane-wave PAW DFT, on periodic slabs. Learned potentials quenched any glass and proposed the poses and paths, and r²SCAN+rVV10 refined the lowest, so it gives the structures, bond lengths and charges. The other functionals' energies are single points on those structures, with hybrids only where the slab has a gap. A lower pose or path may exist, and only a few sorts of first reaction were searched. On a layer those were up to three sorts at what is left of the surface, and one attack on the inhibitor.", "known_errors": "Such calculations failed our test of whether they predict a measured selectivity. A kinetic rule, which we fixed beforehand, turned their energies into a call of growth on one surface, on the other, or with no selectivity. It was right for 22 of 50 published cases (44%), where always saying “no selectivity” is right for 25. Of the 25 selective cases it got 6 and had 3 backwards, and it called 9 of the other 25 selective. Where all the functionals agreed it was right for 19 of 38. On 24 further cases it got 11, as does that same guess. This tests the slabs, the energies and that rule together, and says nothing of any one energy's accuracy. The simpler comparisons of rates that are given here weren't tested themselves, and neither they nor the methods' agreement should be read as a forecast of whether or where a film grows. Each surface is one small, ideal patch, which is taken to stay as it is. A rate is that of the most reactive site that was found, however scarce, so a face with few such sites can seem as reactive as one with many. Steps, grain boundaries, dirt, later reactions, the precursor's decomposition in the gas and the growth of nuclei are left out, so a ratio of first steps' rates isn't a film's selectivity. This method's transition states missed our check against measurements: r²SCAN+rVV10 put 18 of 19, mostly of small molecules on silicon and metals, lower against the gas than experiments do, and was off by 0.38 eV on average (76% of their mean size, or 3.7 decades in a rate at 250 °C), and rev-vdW-DF2 by 0.30 eV (59%). A second check judged r²SCAN+rVV10's mean errors by pass marks that we fixed beforehand. Its measurements are mostly of small molecules, and its desorptions mostly of weakly bound ones, near 200 K. The 55 free-energy barriers to desorption from metals were 22% off, mostly too high, which passes, but is no better than guessing one value for all (rev-vdW-DF2 was 30% off, mostly too low, and misses). Without Au and Ag r²SCAN+rVV10's error is 32%, which would miss. The 31 on bare oxides and graphite were 18% off, which passes (rev-vdW-DF2 was 29% off, and misses). The 20 prefactors of desorption were 1.5 decades off, mostly too high, which only just passes, but is no better than guessing one value for all. The 16 free-energy barriers to a first reaction on metals were 26% off, mostly too low, which misses (rev-vdW-DF2 was 26% off, mostly too low, and misses). The 14 free-energy barriers to a layer's decomposition on metals were 51% off, mostly too high, which misses, and is no better than guessing one value for all (rev-vdW-DF2 was 50% off, and misses). The worst was four times too high, in a perfect layer that left its fragments no free site, and 3 more layers gave no value. The 10 chances that a precursor reacts at a collision were 4.2 decades off, too high in 8, which misses, and is no better than guessing one value for all (rev-vdW-DF2 was 4.0 decades off, too high in 8, and misses). About half of those references are our estimates from the dose that saturates a face, whereas the calculation is for its best site. The 12 chances that H₂ or CH₄ reacts at a collision with a metal were 1.6 decades off, too high in 12, which passes (rev-vdW-DF2 was 1.0 decades off, too high in 10, and passes). The 43 full layers' densities were 27% off, which misses. On metals the outcome was right for 42 of 43 molecules that react on heating, and 18 of 27 that leave whole, which misses. Another 5 of its slowest cases hadn't ended. No rate was checked for a precursor of Mo, Ru or Hf, on a native oxide, or for any precursor on a layer. The SiO₂ slab isn't in its lowest form. The values here count from the slab as it was prepared, unless they say otherwise.", "definitions": "Energies are electronic ones, in eV, with no zero-point term. A binding energy, a top and a reaction energy count from the surface and the molecule apart, and are negative where they lie lower. A reaction's top is its highest saddle, or what stands in for one, and its products may lie higher still. Its barrier is that top above the whole molecule's bound state, as it's given. No barrier was searched between that state and the gas or a path's start, so the desorption barrier is taken as the binding's size. A reaction's values are those of the site where its path was followed, and its product may lie lower at another. A table of the fastest reaction's rates takes each method's own fastest at each temperature. But on a layer each reaction's way in from the gas was followed too, and gives the top where it's the harder step. A layer's loss counts from the intact layer, with any co-reactant apart. It's that of one of the better-held molecules, so a weaker one may go sooner, and the last ones later. A method that has no value for it is given r²SCAN+rVV10's in the fates. Those and the uptakes are a freshly dosed layer's, before any co-reactant. A star marks what is bound to the surface, and ·H a molecule or ligand that has taken up a hydrogen.", "rates": {"about": "Rates are by transition-state theory, from each named method's energies on r²SCAN+rVV10's structures, with a value for each temperature. The spread is the range of the methods' logarithms. rev-vdW-DF2 and optB88-vdW are close kin, so their agreement shows little. Gases are ideal, with their translation, rigid rotation, symmetry number and spin. Calculated vibrations are r²SCAN+rVV10's harmonic ones, of the whole molecule and of the surface's light atoms that it engages. A small imaginary one counts as real, and any under 50 cm⁻¹ is raised to that. Estimated vibrations come from a rule of ours, which turns a gas's rigid motions into soft vibrations and is fitted to calculated ones, so their prefactors are only typical ones. On 919 calculated states, most of them outside that fit, it misses the free energy's thermal part by 12% on average (about 13-fold in a rate at 280 °C), and by far more with bulky ligands, so it's shifted to match a like calculated state where there is one. For a bulky precursor that is bonded or reacting on an insulator's layer, that shift instead comes from fits of ours to how tightly its structure is held, made on about 4,000 calculated states. With each face left out in turn, they miss those states' thermal part by 5% on average (about threefold in a rate at 250 °C). They're less sure in the most crowded states, and at a top that is no saddle. On a conductor's layer the same fits are used, and are less sure, since they were made on insulators. They're corrected there by half of their mean miss on the clean face, for that precursor or else for others. Every site is taken to cover 0.2 nm², to match the calculated one, to ignore its neighbours and to trap each molecule that strikes it while it's empty. Desorption follows from that by detailed balance. “At once” marks a constant over kT/h, about 10¹³ s⁻¹, where this theory fails and no spread is given. A reaction's rate is how fast an unreacted site is converted for good, if that were its only reaction. A product can fall back until its by-product leaves, or until a further step uses it up, which is assumed to take a second. Only the time that a site spends unreacted is counted, so a rate can exceed that step's. A layer's group that leaves as a molecule counts as lost only once it's in the gas. An H atom that splits off an arriving molecule on a metal is assumed not to return. The rate includes the wait for a molecule, so it can't exceed the collisions, and methods that all reach that limit may still differ on the barrier. Tunnelling, other conformers and a weakly bound molecule's free gliding are left out, so the spread isn't the whole error. These are single steps on an ideal face, and not rates of growth.", "celsius": [150, 250, 350], "pressures_Pa": {"precursor": 10, "inhibitor": 100, "co-reactant": 100}}, "surfaces": {"W(110)": {"is": "bare W(110)", "work_function_eV": {"r²SCAN+rVV10": 4.99}}, "SiO₂": {"is": "amorphous SiO₂ with 4.1 OH per nm²", "note": "This is one patch of 1.5 nm² of one glass, whose sites differ from each other and from other patches'. It has strained small rings, and hollows about 5 Å deep.", "slab's_band_edges_from_the_vacuum_eV": {"r²SCAN+rVV10": {"highest_filled": -8.15, "lowest_empty": -1.93}, "HSE06-D3(BJ)": {"highest_filled": -9.09, "lowest_empty": -1.75}}}}, "precursor_on_the_clean_surfaces": {"W(110)": {"cell": "1.13 nm², 64 atoms before the gas, 3×3 k-points and 510 eV", "doubts": ["Some of these results are doubtful; see the notes after them."], "whole_molecule": {"held_by": "3 bonds between its Hf and the face's W, 7 bonds between its C and the face's W and 2 bonds between its N and the face's W", "shortest_distances_Å": {"its Hf to the face's W": 2.91, "its C to the face's W": 2.22, "its N to the face's W": 2.3}, "its_most_stretched_bond": "Hf–C, by 90%", "bader_charge_of_the_bound_molecule_e": -1.34, "binding_energy_eV": {"r²SCAN+rVV10": -4.46, "rev-vdW-DF2": -3.85, "optB88-vdW": -3.6, "spread": "0.86 eV (19%)"}, "vibrations": "calculated", "desorption": {"log10_prefactor_per_second_at_250_C": 22.3, "log10_rate_constant_per_second": {"r²SCAN+rVV10": [-31.5, -21.2, -14.2], "rev-vdW-DF2": [-24.2, -15.3, -9.3], "optB88-vdW": [-21.2, -12.9, -7.2], "spread": [10.3, 8.3, 7.0]}}}, "fastest_reaction_by_r²SCAN+rVV10_at_250_C": {"equation": "HfCp(NMe₂)₃ → C₁₁H₂₂HfN₃* + H*, by C–H scission", "doubts": ["Its top is the highest structure on the lowest way through all that DFT's search calculated, and may be no true saddle.", "Some of these results are doubtful; see the notes after them."], "sort": "scission of one of its C–H bonds", "lengths_at_its_top_Å": {"C–H, parting": 1.48}, "bader_charge_of_the_gas's_atoms_at_its_end_e": -2.16, "barrier_eV": {"r²SCAN+rVV10": 0.51, "rev-vdW-DF2": 0.52, "optB88-vdW": 0.62, "spread": "0.11 eV (22%)"}, "vibrations": "calculated", "log10_prefactor_per_second_at_250_C": 12.9, "notes_on_the_results": {"doubts": ["An approximate top stands in for its transition state, so its rate is rough.", "On its path the molecule comes near its periodic image, so the values include that contact."]}}, "log10_rate_of_the_fastest_reaction_per_site_per_second": {"r²SCAN+rVV10": [4.1, 4.1, 4.0], "rev-vdW-DF2": [4.1, 4.1, 4.0], "optB88-vdW": [4.1, 4.1, 4.0], "spread": [0.0, 0.0, 0.0]}, "other_reactions": [{"equation": "HfCp(NMe₂)₃ → Hf(C₅H₅)(NMe₂)₂* + NMe₂*", "doubts": ["Some of these results are doubtful; see the notes after them."], "notes_on_the_results": {"doubts": ["On its path the molecule comes near its periodic image, so the values include that contact.", "Its reaction energy is that of a lower form of the product, to which no way was calculated."]}}, {"equation": "HfCp(NMe₂)₃ → Hf(NMe₂)₃* + C₅H₅*", "no_result": "DFT followed it, but its top, its product or its rate was unsound, so its values are left out. As calculated it wasn't clearly faster than those that are given, though it might be."}], "notes_on_the_results": {"doubts": ["The bound molecule comes within 2.2 Å of its periodic image, so its energy includes that contact.", "The bound molecule has a bond far longer than in the gas (Hf–C, by 90%), so it's only loosely called whole. Its binding, and the barriers that count from it, are those of a molecule that has already opened or partly come apart."]}}, "SiO₂": {"cell": "1.45 nm², 101 atoms before the gas, 1×1 k-points and 540 eV", "doubts": ["Some of these results are doubtful; see the notes after them."], "whole_molecule": {"held_by": "1 hydrogen bond between its N and the face's H", "shortest_distances_Å": {"its N to the face's H": 1.6}, "its_most_stretched_bond": "Hf–N, by 5%", "bader_charge_of_the_bound_molecule_e": 0.15, "binding_energy_eV": {"r²SCAN+rVV10": -1.3, "rev-vdW-DF2": -1.15, "optB88-vdW": -1.51, "HSE06-D3(BJ)": -1.37, "ωB97M-V": -1.32, "spread": "0.36 eV (28%)"}, "vibrations": "calculated", "desorption": {"log10_prefactor_per_second_at_250_C": 20.6, "log10_rate_constant_per_second": {"r²SCAN+rVV10": [6.2, 9.0, 10.9], "rev-vdW-DF2": [8.0, 10.4, 12.0], "optB88-vdW": [3.7, 6.9, 9.1], "HSE06-D3(BJ)": [5.4, 8.3, 10.3], "ωB97M-V": [6.0, 8.8, 10.7], "spread": [4.3, 3.5, 2.9]}}}, "fastest_reaction_by_r²SCAN+rVV10_at_250_C": {"equation": "O–H* + HfCp(NMe₂)₃ → O–Hf(C₅H₅)(NMe₂)₂* + HNMe₂", "sort": "exchange of its NMe₂ with the face's O–H", "lengths_at_its_top_Å": {"O–H, parting": 1.85, "H–N, forming": 1.02, "Hf–O, forming": 2.92}, "barrier_eV": "Its top lies below the bound state that is given.", "reaction_energy_with_the_by_product_in_the_gas_eV": {"r²SCAN+rVV10": -1.74, "rev-vdW-DF2": -1.66, "optB88-vdW": -1.95, "HSE06-D3(BJ)": -1.9, "ωB97M-V": -1.85, "spread": "0.29 eV (17%)"}, "desorption_barrier_of_the_by_product_eV": {"r²SCAN+rVV10": 0.58, "rev-vdW-DF2": 0.46, "optB88-vdW": 0.57, "HSE06-D3(BJ)": 0.44, "ωB97M-V": 0.62, "spread": "0.18 eV (31%)"}, "vibrations": "calculated"}, "log10_rate_of_the_fastest_reaction_per_site_per_second": {"r²SCAN+rVV10": [4.1, 4.1, 4.0], "rev-vdW-DF2": [4.1, 4.1, 4.0], "optB88-vdW": [4.1, 4.1, 4.0], "HSE06-D3(BJ)": [4.1, 4.1, 4.0], "ωB97M-V": [4.1, 4.1, 4.0], "spread": [0.0, 0.0, 0.0]}, "other_reactions": [{"equation": "O–H* + HfCp(NMe₂)₃ → O–Hf(NMe₂)₃* + CpH", "doubts": ["Some of these results are doubtful; see the notes after them."], "r²SCAN+rVV10": {"reaction_energy_with_the_by_product_in_the_gas_eV": -0.67}, "notes_on_the_results": {"doubts": ["Another proposed path, which might be lower, came to nothing in DFT."]}}], "notes_on_the_results": {"doubts": ["One of its paths starts from a minimum at about -1.8 eV in r²SCAN+rVV10, which lies below the bound molecule but wasn't counted as whole. A molecule that settles there is held more firmly, and may face higher barriers, than is given."]}}}, "inhibitor_on_the_clean_surfaces": {"W(110)": {"cell": "1.13 nm², 64 atoms before the gas, 3×3 k-points and 510 eV", "whole_molecule": {"held_by": "6 bonds between its C and the face's W and 1 bond between its N and the face's W", "shortest_distances_Å": {"its C to the face's W": 2.19, "its N to the face's W": 2.21}, "its_most_stretched_bond": "C–C, by 9%", "bader_charge_of_the_bound_molecule_e": -1.1, "binding_energy_eV": {"r²SCAN+rVV10": -2.74, "rev-vdW-DF2": -2.37, "optB88-vdW": -2.19, "spread": "0.55 eV (20%)"}, "vibrations": "calculated", "desorption": {"log10_prefactor_per_second_at_250_C": 18.7, "log10_rate_constant_per_second": {"r²SCAN+rVV10": [-13.8, -7.6, -3.4], "rev-vdW-DF2": [-9.3, -4.0, -0.3], "optB88-vdW": [-7.2, -2.2, 1.1], "spread": [6.6, 5.4, 4.5]}}}, "fastest_reaction_by_r²SCAN+rVV10_at_250_C": {"equation": "pyrrole → C₄H₄N* + H*, by C–H scission", "doubts": ["Some of these results are doubtful; see the notes after them."], "sort": "scission of one of its C–H bonds", "lengths_at_its_top_Å": {"C–H, parting": 1.55}, "bader_charge_of_the_gas's_atoms_at_its_end_e": -1.67, "barrier_eV": {"r²SCAN+rVV10": 0.87, "rev-vdW-DF2": 0.87, "optB88-vdW": 0.93, "spread": "0.06 eV (7%)"}, "top_eV": {"r²SCAN+rVV10": -1.87, "rev-vdW-DF2": -1.5, "optB88-vdW": -1.26, "spread": "0.61 eV (33%)"}, "reaction_energy_eV": {"r²SCAN+rVV10": -3.11, "rev-vdW-DF2": -2.62, "optB88-vdW": -2.41, "spread": "0.70 eV (23%)"}, "vibrations": "calculated", "log10_prefactor_per_second_at_250_C": 13.7, "notes_on_the_results": {"doubts": ["By r²SCAN+rVV10 at 250 °C its H could return within a second, so its rate holds only if that H is carried off."]}}, "log10_rate_of_the_fastest_reaction_per_site_per_second": {"r²SCAN+rVV10": [4.9, 5.4, 5.4], "rev-vdW-DF2": [4.9, 5.4, 5.4], "optB88-vdW": [4.2, 5.3, 5.4], "spread": [0.7, 0.1, 0.0]}, "other_reactions": [{"equation": "pyrrole → NC₄H₄* + H*, by N–H scission", "r²SCAN+rVV10": {"reaction_energy_eV": -3.09}}]}, "SiO₂": {"cell": "1.45 nm², 101 atoms before the gas, 1×1 k-points and 540 eV", "whole_molecule": {"held_by": "1 hydrogen bond between its H and the face's O", "shortest_distances_Å": {"its H to the face's O": 1.99}, "bader_charge_of_the_bound_molecule_e": 0.05, "binding_energy_eV": {"r²SCAN+rVV10": -0.9, "rev-vdW-DF2": -0.86, "optB88-vdW": -1.03, "HSE06-D3(BJ)": -0.96, "ωB97M-V": -0.9, "spread": "0.17 eV (19%)"}, "vibrations": "calculated", "desorption": {"log10_prefactor_per_second_at_250_C": 16.2, "log10_rate_constant_per_second": {"r²SCAN+rVV10": [6.8, 8.6, 9.8], "rev-vdW-DF2": [7.3, 9.0, 10.1], "optB88-vdW": [5.2, 7.4, 8.8], "HSE06-D3(BJ)": [6.1, 8.0, 9.3], "ωB97M-V": [6.9, 8.7, 9.9], "spread": [2.1, 1.6, 1.3]}}}, "fastest_reaction_by_r²SCAN+rVV10_at_250_C": {"equation": "OH* + pyrrole → NC₄H₄* + H₂O", "doubts": ["Its top is the highest structure on the lowest way through all that DFT's search calculated, and may be no true saddle.", "Some of these results are doubtful; see the notes after them."], "sort": "condensation of its N–H with the face's O–H group", "lengths_at_its_top_Å": {"N–H, parting": 1.44, "Si–O, parting": 1.74, "H–O, forming": 1.1, "Si–N, forming": 2.23}, "barrier_eV": {"r²SCAN+rVV10": 1.71, "rev-vdW-DF2": 1.68, "optB88-vdW": 1.73, "HSE06-D3(BJ)": 1.79, "ωB97M-V": 1.8, "spread": "0.12 eV (7%)"}, "top_eV": {"r²SCAN+rVV10": 0.81, "rev-vdW-DF2": 0.81, "optB88-vdW": 0.69, "HSE06-D3(BJ)": 0.82, "ωB97M-V": 0.9, "spread": "0.21 eV (26%)"}, "vibrations": "calculated", "log10_prefactor_per_second_at_250_C": 11.6, "notes_on_the_results": {"doubts": ["An approximate top stands in for its transition state, so its rate is rough."]}}, "log10_rate_of_the_fastest_reaction_per_site_per_second": {"r²SCAN+rVV10": [-8.6, -6.9, -5.6], "rev-vdW-DF2": [-8.7, -6.9, -5.7], "optB88-vdW": [-7.7, -5.8, -4.7], "HSE06-D3(BJ)": [-8.9, -7.0, -5.8], "ωB97M-V": [-9.7, -7.7, -6.4], "spread": [2.0, 1.9, 1.7]}, "other_reactions": [{"equation": "pyrrole → NC₄H₄* + H*, by N–H scission, opening one of the face's Si–O bonds", "r²SCAN+rVV10": {"reaction_energy_eV": -0.05}}]}}, "inhibitor_layers": {"W(110)": {"form": "a layer of C₄H₄N from pyrrole, held by C–W and N–W bonds (pyrrole → C₄H₄N* + ½ H₂)", "molecules_in_the_cell": 7, "molecules_per_nm2": 4.7, "height_Å": 4.0, "bonds_to_the_face": {"C–W": {"for_each_molecule": 5.0, "mean_Å": 2.38}, "N–W": {"for_each_molecule": 0.6, "mean_Å": 2.09}}, "share_of_the_face_hidden_from_above": 0.97, "widest_opening_from_above_Å": 0.9, "widest_opening_with_one_missing_Å": 3.0, "energy_of_adding_the_first_eV": {"r²SCAN+rVV10": -2.07, "rev-vdW-DF2": -1.82, "optB88-vdW": -1.7, "spread": "0.37 eV (18%)"}, "loss_by_H₂O": {"equation": "C₄H₄N* + H₂O → pyrrole + OH*", "doubts": ["Some of these results are doubtful; see the notes after them."], "top_eV": {"r²SCAN+rVV10": 0.21, "rev-vdW-DF2": 0.3, "optB88-vdW": 0.36, "spread": "0.15 eV (71%)"}, "reaction_energy_with_the_by_product_in_the_gas_eV": {"r²SCAN+rVV10": 0.47, "rev-vdW-DF2": 0.2, "optB88-vdW": -0.04, "spread": "0.51 eV (109%)"}, "vibrations": "calculated", "log10_rate_per_molecule_per_second": {"r²SCAN+rVV10": [-0.9, -0.3, -0.1], "rev-vdW-DF2": [-1.7, -1.1, -0.7], "optB88-vdW": [-2.4, -1.7, -1.2], "spread": [1.5, 1.4, 1.1]}, "notes_on_the_results": {"doubts": ["The layer is crowded, in that its weakest molecule gains 1.8 eV less than a lone one in r²SCAN+rVV10. Any one molecule's loss can relieve that, so a fast loss may only thin the layer."]}}, "notes_on_the_results": {"doubts": ["At 200 °C, with the inhibitor at 100 Pa and what it gives off at 0.1 Pa, this layer's free energy is about 0.3 eV a cell above that of a layer of 6 molecules, by r²SCAN+rVV10 and a lone molecule's thermal terms. So it would fill only with more of the inhibitor, or less of that gas."]}}, "SiO₂": {"form": "a layer of C₄H₄N from pyrrole, held by N–Si bonds, in place of some of the face's OH (pyrrole + OH* → C₄H₄N* + H₂O)", "molecules_in_the_cell": 4, "molecules_per_nm2": 2.8, "height_Å": 2.8, "bonds_to_the_face": {"N–Si": {"for_each_molecule": 1.0, "mean_Å": 1.72}}, "share_of_the_face_hidden_from_above": 0.57, "widest_opening_from_above_Å": 4.4, "widest_opening_with_one_missing_Å": 6.9, "face's_protons_left_in_the_cell": {"O–H": 2}, "energy_of_adding_the_first_eV": {"r²SCAN+rVV10": 0.33, "rev-vdW-DF2": 0.31, "HSE06-D3(BJ)": 0.24, "ωB97M-V": 0.29}, "notes_on_the_results": {"doubts": ["By r²SCAN+rVV10 this form wouldn't be taken up in 100 s at 100 Pa and then stay for a second, between 100 and 300 °C, so the layer may not form.", "At 200 °C, with the inhibitor at 100 Pa and what it gives off at 0.1 Pa, this layer's free energy is about 1.1 eV a cell above that of the clean face, by r²SCAN+rVV10 and a lone molecule's thermal terms. So it would fill only with more of the inhibitor, or less of that gas."]}}}, "precursor_on_a_full_layer": {"W(110)": {"cell": "1.48 nm², with 147 atoms in the slab and its layer, 2×2 k-points and a cutoff of 510 eV", "not_searched": ["The clean face's reaction HfCp(NMe₂)₃ → Hf(NMe₂)₃* + C₅H₅* wasn't searched here."], "whole_molecule": {"held_by": "no bond or hydrogen bond, going by distances", "shortest_distances_Å": {"its C to an inhibitor's H": 2.42}, "height_of_its_Hf_above_the_undisturbed_layer's_highest_heavy_atom_Å": 2.0, "bader_charge_of_the_bound_molecule_e": -0.01, "binding_energy_eV": {"r²SCAN+rVV10": -1.06, "rev-vdW-DF2": -0.93, "optB88-vdW": -1.26, "spread": "0.33 eV (31%)"}, "vibrations": "estimated", "desorption": {"log10_prefactor_per_second_at_250_C": 19.1, "log10_rate_constant_per_second": {"r²SCAN+rVV10": [7.8, 10.0, 11.4], "rev-vdW-DF2": [9.4, 11.2, 12.5], "optB88-vdW": [5.4, 8.0, 9.8], "spread": [4.0, 3.2, 2.7]}}}, "fastest_reaction_by_r²SCAN+rVV10_at_250_C": {"equation": "[C₄H₃N]H* + HfCp(NMe₂)₃ → [C₄H₃N]Hf(C₅H₅)(NMe₂)₂* + HNMe₂, where the inhibitor's group is in square brackets", "doubts": ["Some of these results are doubtful; see the notes after them."], "sort": "an attack at the inhibitor's own N–H", "lengths_at_its_top_Å": {"N–H, parting": 1.74, "H–N, forming": 1.05, "Hf–N, forming": 3.25}, "barrier_eV": {"r²SCAN+rVV10": 1.63, "rev-vdW-DF2": 1.57, "optB88-vdW": 1.49, "spread": "0.14 eV (9%)"}, "top_eV": {"r²SCAN+rVV10": 0.57, "rev-vdW-DF2": 0.64}, "reaction_energy_with_the_by_product_in_the_gas_eV": {"r²SCAN+rVV10": 0.47, "rev-vdW-DF2": 0.52, "optB88-vdW": 0.18, "spread": "0.34 eV (72%)"}, "vibrations": "estimated", "log10_prefactor_per_second_at_250_C": 10.8, "notes_on_the_results": {"doubts": ["Its saddle wasn't followed down to the reactants and the products."]}}, "log10_rate_of_the_fastest_reaction_per_site_per_second": {"r²SCAN+rVV10": [-10.8, -9.6, -8.8], "rev-vdW-DF2": [-11.7, -10.3, -9.4], "optB88-vdW": [-6.7, -6.3, -6.0], "spread": [5.0, 4.0, 3.4]}, "other_reactions": [{"equation": "HfCp(NMe₂)₃ → C₁₁H₂₂HfN₃* + H*, by C–H scission", "doubts": ["Some of these results are doubtful; see the notes after them."], "r²SCAN+rVV10": {"reaction_energy_eV": -0.18}, "notes_on_the_results": {"doubts": ["Its product has a HfC₁₁H₂₂N₃ with no bond to the face or the layer. Whether that would stay wasn't calculated."]}}]}, "SiO₂": "It wasn't calculated, since this layer isn't shown to stay at any of these temperatures, by any of the methods."}, "precursor_on_a_layer_with_one_molecule_missing": {"W(110)": {"cell": "1.48 nm², with 138 atoms in the slab and its layer, 2×2 k-points and a cutoff of 510 eV", "not_searched": ["The clean face's reaction HfCp(NMe₂)₃ → Hf(NMe₂)₃* + C₅H₅* wasn't searched here."], "whole_molecule": {"held_by": "hydrogen bonding of its N to an inhibitor's H", "shortest_distances_Å": {"its N to an inhibitor's H": 2.28}, "height_of_its_Hf_above_the_undisturbed_layer's_highest_heavy_atom_Å": 1.3, "bader_charge_of_the_bound_molecule_e": 0.0, "binding_energy_eV": {"r²SCAN+rVV10": -1.19, "rev-vdW-DF2": -0.97, "optB88-vdW": -1.32, "spread": "0.35 eV (29%)"}, "vibrations": "estimated", "desorption": {"log10_prefactor_per_second_at_250_C": 19.1, "log10_rate_constant_per_second": {"r²SCAN+rVV10": [6.3, 8.8, 10.4], "rev-vdW-DF2": [8.8, 10.8, 12.1], "optB88-vdW": [4.7, 7.5, 9.3], "spread": [4.1, 3.3, 2.8]}}}, "fastest_reaction_by_r²SCAN+rVV10_at_250_C": {"equation": "HfCp(NMe₂)₃ → C₁₁H₂₂HfN₃* + H*, by C–H scission", "doubts": ["Some of these results are doubtful; see the notes after them."], "sort": "scission of one of its C–H bonds", "lengths_at_its_top_Å": {"C–H, parting": 1.83}, "barrier_eV": {"r²SCAN+rVV10": 0.96, "rev-vdW-DF2": 0.93, "optB88-vdW": 1.0, "spread": "0.07 eV (7%)"}, "top_eV": {"rev-vdW-DF2": -0.04, "optB88-vdW": -0.32}, "reaction_energy_eV": {"r²SCAN+rVV10": -0.45, "rev-vdW-DF2": -0.22, "optB88-vdW": -0.52, "spread": "0.30 eV (67%)"}, "vibrations": "estimated", "log10_prefactor_per_second_at_250_C": 10.9, "notes_on_the_results": {"doubts": ["By r²SCAN+rVV10 at 250 °C its H could return within a second, so its rate holds only if that H is carried off.", "Its product has a HfC₁₁H₂₂N₃ with no bond to the face or the layer. Whether that would stay wasn't calculated."]}}, "log10_rate_of_the_fastest_reaction_per_site_per_second": {"r²SCAN+rVV10": [-0.1, -0.9, -1.5], "rev-vdW-DF2": [-2.3, -2.7, -3.0], "optB88-vdW": [0.9, 0.0, -0.7], "spread": [3.2, 2.7, 2.3]}}, "SiO₂": "It wasn't calculated, since this layer isn't shown to stay at any of these temperatures, by any of the methods."}, "comparison": {"about": "These are calculated steps on ideal slabs, and no forecast of whether or where a film grows, even where the methods agree. A rule that we built on such steps called 22 of 50 published cases of selective deposition rightly (44%), where always saying “no selectivity” gets 25. What follows comes from the same states as the rates above. The precursor's uptake is how often an empty site gains it for at least a second. Where the bound molecule stays that long, every collision is assumed to count, less any that a calculated saddle before that state turns back. Otherwise it's the collisions times the chance of its likeliest reaction that leaves its central atom there. It has a range where a product can fall back or carry that atom off, or where the whole molecule, if it ignored its neighbours, would fill most sites but leaves within a second, as the further step that uses that state up takes a second or no time. Where r²SCAN+rVV10 has a by-product leave within that second, its calculated exit is the further step, and gives no range. By our own criterion the inhibitor stays where a lone molecule takes the layer's form within 100 s at 100 Pa, and then can't return to the gas within a second. A form that loses an H to a metal, or an acidic one to a bare metallic nitride's N or a metal's adsorbed O (whose hop to the metal is assumed), stays instead unless it's over 0.2 eV uphill in free energy, with that H adsorbed or gone as H₂ at 0.1 Pa, and always where we lack the H's energy. The layer is then taken to be complete, unless heat removes one of its molecules, or takes one over the top of a scission on a metal (other than a β hydrogen's), within a second, which may only thin it, and the precursor then has no rate. Nor has it where a form that wouldn't last crosses such a top, or loses one of two fragments other than H, sooner than it returns to the gas. Otherwise, where no form stays the surface is taken to be clean, though a few molecules may still break there, and where only another form does, whose layer wasn't calculated, the precursor has no rate. A layer is full by our own cut-off on what a further molecule gains, and a missing molecule's site is as it was before the inhibitor came. Further bonds, cross-links and reactions of a molecule's leftover ligands are left out, and only a few sorts of loss were searched. A form that has given off a by-product is assumed not to return, though on a hydroxylated oxide it might, by taking a neighbouring OH's proton.", "the_inhibitor's_fate": {"W(110)": {"note": "These leave out its decomposition, which has no calculated rate.", "r²SCAN+rVV10": ["stays but may not fill its layer", "stays but may not fill its layer", "stays but may not fill its layer"], "rev-vdW-DF2": ["stays but may not fill its layer", "stays but may not fill its layer", "stays but may not fill its layer"], "optB88-vdW": ["stays unless it decomposes", "stays but may not fill its layer", "stays but may not fill its layer"]}, "SiO₂": {"r²SCAN+rVV10": ["reacts too slowly to stay", "reacts too slowly to stay", "reacts too slowly to stay"], "rev-vdW-DF2": ["reacts too slowly to stay", "reacts too slowly to stay", "reacts too slowly to stay"], "optB88-vdW": ["reacts too slowly to stay", "reacts too slowly to stay", "reacts too slowly to stay"], "HSE06-D3(BJ)": ["reacts too slowly to stay", "reacts too slowly to stay", "reacts too slowly to stay"], "ωB97M-V": ["reacts too slowly to stay", "reacts too slowly to stay", "reacts too slowly to stay"]}}, "log10_of_the_precursor's_uptake_on_W(110)_over_that_on_SiO₂": {"without the inhibitor": {"r²SCAN+rVV10": [0.0, 0.0, 0.0], "rev-vdW-DF2": [0.0, 0.0, 0.0], "optB88-vdW": [0.0, 0.0, 0.0], "spread": [0.0, 0.0, 0.0]}}, "at_250_C": {"the inhibitor": "By r²SCAN+rVV10, on W(110) the inhibitor stays but may not fill its layer, and on SiO₂ it reacts too slowly to stay. On W(110) H₂O removes a better-held molecule of the layer in about 10^0 s (C₄H₄N* + H₂O → pyrrole + OH*, +0.5 eV), which may only thin it, as it's crowded. What that leaves can differ from the calculated gap. On W(110) the full layer's free energy is about 0.4 eV a cell above that of 4 of its 7 molecules, with its by-product at 0.1 Pa, so it may not fill. On W(110) no rate is given for the layer's loss by heat. On SiO₂ the inhibitor's own barrier is rough, as its top is no saddle.", "without the inhibitor": "By r²SCAN+rVV10, on W(110) the precursor binds by 4.5 eV and stays, and is assumed to be taken up at every collision, which is an upper limit, as any barrier on its way in is left out. On W(110) its bound state already has a bond far longer than in the gas, and so is partly reacted. On SiO₂ the precursor is taken up by reacting (O–H* + HfCp(NMe₂)₃ → O–Hf(C₅H₅)(NMe₂)₂* + HNMe₂), at about 10^4 s⁻¹. Its calculated uptake is within tenfold on the two by all 3 methods. It's over 1 s⁻¹ on both by all 3 methods."}}, "run_times": {"about": "Measured hours of all the calculations that this pair draws on, most of which other records share. A card is a GPU.", "programs": ["dft", "dft", "PET-MAD-S 1.6.0", "dft-python", "simple-dftd3 1.7"], "r²SCAN+rVV10": {"core_hours": 1637.36, "card_hours": 0.39}, "rev-vdW-DF2": {"core_hours": 179.52}, "optB88-vdW": {"core_hours": 213.1}, "HSE06-D3(BJ)": {"core_hours": 11.94, "card_hours": 0.14}, "ωB97M-V": {"core_hours": 30.05, "card_hours": 0.27}, "searches, and other runs": {"core_hours": 471.69, "card_hours": 0.27}}}